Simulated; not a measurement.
{"fragment": "(CH3)3CNH2", "formula": "C4H11N", "covered_by": "F*, 10 in the cell, or 9.9 a nm²", "face": "Rh(111)", "about": "Part of a network of reactions for the thermal atomic layer deposition of Rh on itself. The slab was cut from the crystal at rev-vdW-DF2's lattice (a = 3.811 Å), and is 6.6 Å thick, with its lowest 50% of atoms held. In rev-vdW-DF2's tests of this slab with Cl, CO and an adatom, a finer k-mesh than the energies' moved an energy of adsorption by up to 0.01 eV (0.6%), a wider cell (where the site was the same) by 0.04 eV (2.1%), and more held layers by 0.06 eV (3.0%), where the percentages are of those energies' mean size. The clean slab has no moment in rev-vdW-DF2, but r²SCAN+rVV10 has a magnetic state that is 3 meV an atom lower, which isn't used.", "method": "Plane-wave PAW DFT in our DFT code. rev-vdW-DF2 made the structures and vibrations, from starts that learned potentials proposed, and r²SCAN+rVV10, optB88-vdW and RPBE are single points on those structures. optB88-vdW is close kin to rev-vdW-DF2, so their agreement shows little. RPBE has no dispersion, so it binds large fragments too weakly, to the slab and to each other. A star marks what is adsorbed. Energies are electronic, with no zero-point energy unless they say so. PET-MAD ran with D3 dispersion. The slab is Rh64, with its lowest 32 atoms held, in a cell of 1.01 nm² by 25 Å, with a dipole correction. Its k-mesh is 2×2 shifted for structures and 3×3 shifted for energies, which are extrapolated from a Gaussian smearing of 0.2 eV. Each energy had a search for lower electronic states. rev-vdW-DF2's also tested for a magnet, and the other methods have spin only where it found one. In a bond or a structure the slab's atoms are marked (s) and the layer's (l), and z is from the slab's highest atom under the layer alone. Atoms count as bonded within 1.22 times the sum of their covalent radii plus 0.1 Å, and hollows of different stacking aren't told apart. Wavenumbers are with the slab held still, so by the reduced mass the stretch of a bond to one of its atoms is too low, by up to about half where that atom is much the lighter. The layer is held still too, so the stretch of a heavy atom's bond to one of its light atoms can be several times too low. The layer's copies are spectators, and whatever the equation names is added to them. Every structure has that same count, which stay whole on the slab but are arranged anew, and its energy is taken against the layer alone, as its own search arranged it, which needn't be the lowest way. What is added can squeeze the spectators into the rest of a small cell, which can cost more than on a wide face at this coverage. Only a metal atom that is added, bare or in a complex, may bond to spectators, and not if one of its ligands is their like. Any other bond to one counts as another species, and so as another step. Whether such a layer would form, or last at a process's temperature, isn't tested here.", "the_layer_alone_in_rev-vdW-DF2": {"copies_by_their_bonds": {"F to 2 Rh": 4, "F to 1 Rh": 3, "F to 3 Rh": 3}}, "known_errors": ["Against 9 binding energies of H, O and small molecules on Ru, Rh and Ir, derived from measurements, the mean absolute error was 0.33 eV (29% of the mean size) in rev-vdW-DF2, 0.49 (43%) in r²SCAN+rVV10, 0.33 (29%) in optB88-vdW and 0.29 (25%) in RPBE. In rev-vdW-DF2, all of them were too strong. RPBE's error is mostly that of NH₃ and two alkanes, which it binds too weakly or not at all. In rev-vdW-DF2, 7 differences between them of over 0.2 eV (0.61 on average) were 25% off, and 100% had the right sign. So rev-vdW-DF2 missed our pass mark (0.2 eV and 25%, with differences under 50% off and 85% right in sign). Trends between faces are barely tested. No measured case had a halogen, a precursor or a large ligand, or was on Mo or a compound.", "That check is of clean faces. Among spectators only two values were checked, water's binding among O on Ru and CO's barrier to burning among O on Rh (with 0.44 of a layer, against the measured 0.5), and the mean absolute error was 0.18 eV (20% of the mean size) in rev-vdW-DF2, 0.33 (37%) in r²SCAN+rVV10, 0.18 (21%) in optB88-vdW and 0.27 (30%) in RPBE. These are too few for a pass.", "A lower arrangement may exist. A fragment that is no step's reactant has seldom had such a start.", "Of 161 random states and tops on covered faces, a search twice as long from another seed found one lower by over 0.1 eV for 29 (18%), by 1.12 eV at most, and only a higher one for 25. It found one for 1 of the 2 that had none.", "In 14 random cases with no spin in the narrower cells, VASP's r²SCAN+rVV10 gave the saddles' heights over their two ends within 0.008 eV of this program's on average (1.0% of their mean size), and 0.04 eV at worst."], "search": "The learned potential PET-MAD relaxed 72 starts, and then 32 changes to the lowest. Another learned potential relaxed the lowest again. DFT relaxed 3 of the proposed structures.", "reaction": "(CH3)3CNH2(g) → (CH3)3CNH2*", "its_energy_eV": {"covered": {"rev-vdW-DF2": -2.39, "r²SCAN+rVV10": -2.66, "optB88-vdW": -2.53, "RPBE": -0.9, "range": "1.76 eV, 83% of their mean size (0.27 eV without RPBE)", "signs": "agree"}, "clean": {"rev-vdW-DF2": -1.44, "r²SCAN+rVV10": -1.67, "optB88-vdW": -1.51, "RPBE": -0.32}}, "rise_from_the_clean_face_eV": {"rev-vdW-DF2": -0.95, "r²SCAN+rVV10": -0.99, "optB88-vdW": -1.02, "RPBE": -0.58, "range": "0.44 eV, 50% of their mean size (0.07 eV without RPBE)", "signs": "agree"}, "in_rev-vdW-DF2": {"bonded": "N to 1 Rh", "bonded_on_the_clean_face": "N to 1 Rh", "bonds_to_the_slab_Å": {"N14–Rh(s)": [2.13]}, "own_bonds_Å": {"C1–C5": 1.52, "C5–C6": 1.52, "C5–C10": 1.54, "C5–N14": 1.51}, "bader_charge_e": 0.46, "bader_charges_e": {"C1": 0.01, "C5": 0.3, "C6": 0.01, "C10": 0.02, "N14": -0.97}, "work_function_eV": {"the_layer_alone": 7.8, "with_it": 6.42}, "wavenumbers_cm-1": "68 96 104 141 165 205 215 272 282 336 373 416 442 551 715 740 837 910 923 938 1004 1012 1148 1170 1187 1281 1340 1354 1363 1382 1410 1421 1429 1441 1454 1459 1528 2895 2948 2963 2997 3021 3022 3027 3039 3066 3129 3212", "to_the_nearest_spectators_Å": ["H15–F(l) 1.76", "H16–F(l) 1.86", "H9–F(l) 2.18"], "structure_Å": "C1 0.00 0.00 3.26; H2 0.35 -0.60 4.12; H3 -1.09 -0.07 3.21; H4 0.43 -0.47 2.36; C5 0.47 1.44 3.41; C6 1.98 1.53 3.56; H7 2.29 1.05 4.50; H8 2.32 2.58 3.59; H9 2.50 1.01 2.75; C10 -0.23 2.09 4.62; H11 0.09 3.14 4.74; H12 -1.32 2.06 4.52; H13 0.05 1.54 5.53; N14 0.02 2.27 2.24; H15 -1.01 2.37 2.30; H16 0.42 3.22 2.36; Rh(s) 0.25 2.05 0.13; F(l) -2.72 2.19 1.89; F(l) 1.77 4.42 1.92; F(l) 4.25 1.40 1.51"}, "run_times": ["a search for a fragment's layers with the learned potential PET-MAD (88 atoms): 1,709 s on 16 vCPUs (AMD EPYC).", "anneals by molecular dynamics, and relaxations with a learned potential, and not DFT (74 atoms): 104 s on one shared H100.", "relaxations with a learned potential, and not DFT, 2 runs (74 to 90 atoms): 1 s each on one shared H100.", "rev-vdW-DF2 relaxation of a slab in our DFT code, 7 runs (74 to 90 atoms): 43 to 334 s each on 16 vCPUs (AMD EPYC, Intel Xeon).", "rev-vdW-DF2 single point on a slab in our DFT code, with a search for lower electronic states, 4 runs (74 to 90 atoms): 21 to 682 s each on 16 vCPUs (AMD EPYC, Intel Xeon).", "a search for a fragment's poses with the learned potential PET-MAD (80 atoms): 501 s on 16 vCPUs (AMD EPYC).", "a search for a fragment's poses among spectators with the learned potential PET-MAD (90 atoms): 445 s on 16 vCPUs (AMD EPYC).", "r²SCAN+rVV10 single point on a slab in our DFT code, with a search for lower electronic states, 2 runs (74 to 90 atoms): 402 to 624 s each on 16 vCPUs (Intel Xeon).", "optB88-vdW single point on a slab in our DFT code, with a search for lower electronic states, 2 runs (74 to 90 atoms): 104 to 154 s each on 16 vCPUs (Intel Xeon).", "RPBE single point on a slab in our DFT code, with a search for lower electronic states, 2 runs (74 to 90 atoms): 83 to 218 s each on 16 vCPUs (Intel Xeon).", "rev-vdW-DF2 force constants of an adsorbate by finite differences in our DFT code, 3 runs (90 atoms): 498 to 2,063 s each on 16 vCPUs (AMD EPYC, Intel Xeon)."]}